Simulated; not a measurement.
{"what": "The least recoil energy that knocks SiHBr₂ off a surface, as in sputtering and in the ion step of plasma atomic layer etching", "surface": "bare Si(100), with buckled dimers (p(2×2)), then modified (added HBr: 8 in the cell, or 6.8 per nm²)", "kick": "It's given to the group SiHBr₂, led by its Si, along the outward normal. All its atoms get the same velocity, whereas a real collision usually hits one. Of a recoil of the Si alone, only 15% would be the motion of the group as a whole, so its threshold could be quite different.", "series": "Other records change the material, its ending, the modifier, its coverage, the kicked atoms or the angle.", "method": "Born–Oppenheimer molecular dynamics in plane-wave PAW DFT, with r²SCAN in VASP, a cutoff of 400 eV and no dipole correction. It has a shifted 2×2 mesh, Gaussian smearing of 0.08 eV, whose free energy it follows, and the PAW files Br, H and Si.", "search": "The kicked atoms are given one common velocity, and the rest start still, at 0 K. Velocity Verlet moves them on VASP's forces, with no thermostat and a time step that keeps each move under about 0.1 Å. As bonds stretch, the electrons are solved again from spin-polarised starts, and a lower state is taken. A trial near the threshold then goes back to about where that state became the lower. The energy that it still gains is added to the outward motion of the kicked atoms and their ligands. A trial ends once the leading atom has turned back, or has come clear, with whatever it carries, by 2.5 Å more than the covalent radii's sum and at least 4 Å, or by 0.8 Å less once it's over the whole slab and pulled by under 0.2 eV/Å. One that does neither in 1.6 ps or 700 steps, or that nears the slab's next image, counts as not leaving. One that is clear counts as leaving if it has energy to spare. That is its kinetic energy along the normal, less the binding that remains and the numerical drift of the total energy, of which a hot molecule, or one with atoms that weren't kicked, is charged only its rise's share. The binding comes from the slab and the fragment calculated apart, each neutral and as it stands. Kicks are tried until one that takes it off and one that doesn't lie within 6%. That assumes that a stronger kick never does less, which can fail where the atom runs into others or can take them with it. Where that seemed likely, a weaker kick was tried too.", "limits": "This is one site and one direction, and counts only the first flight. What leaves is taken to be neutral, and the electrons stay in their lowest state that was found. Their total spin is free to change, which a real flight may be too quick for, and would then cost more. There are no vibrations, which would spread the threshold, and no spin–orbit coupling, which would lower it for a heavy open-shell atom. It isn't the ion energy at which sputtering begins, since an ion passes on only part of its energy, and that has to be turned outwards.", "check_against_measurements": "Three thresholds in r²SCAN were checked against electron-beam damage. A threshold's largest part is the energy to free an atom, which was checked by 24 elements' cohesive energies, without zero-point or spin–orbit terms. In r²SCAN those are a mean of 0.36 eV (6%) off, and the differences between elements 0.51 eV (25%), of which 94% have the right sign. The three thresholds meet the marks that were set beforehand, but those differences miss theirs, of 20%, so a comparison between elemental solids is rough. Si's own cohesive energy is 4.67 eV, 0.2% over its sublimation enthalpy at 298 K (CODATA, 1989). Its bonds to other elements weren't checked.", "slab": "Br₈H₂₄Si₅₆, over 118 Å². The slab was cut from the bulk crystal, with 7 atomic layers and an H-capped back. The lowest 2 layers and their H are held. Of the surface before its modification: The p(2×2) buckling stands in for the real face's closely related c(4×2). The modified layer is the lowest, in r²SCAN+rVV10 in our DFT code, of those that learned potentials proposed after 16,917 trial structures. A plasma leaves a layer that is less ordered, and often thicker. Its lattice is r²SCAN+rVV10's, from our DFT code. Its free atoms were relaxed in r²SCAN in VASP, to a largest force of 0.03 eV/Å.", "threshold_in_r²SCAN": {"eV": 3.47, "between_eV": [3.452, 3.642], "found": "where the spare energy vanishes, by interpolation", "the_Si_leaves_just_above_it_as": "SiHBr₂", "ratio_to_the_frozen_removal_energy": 1.29}, "the_kicked_atoms": {"about": "In r²SCAN, before the kick. Bonds are judged by distance, up to 1.25 times the covalent radii's sum, but none is counted between a compound's cations, and only one for an H on a non-metal. Bader's charges scatter by about 0.1 e between like atoms, and divide a bond between the host's own atoms unreliably.", "kicked_mass_Da": 188.9, "depth_of_the_Si_under_the_highest_atom_Å": 1.29, "bonds_to_the_rest_Å": {"Si–Si": [2.37]}, "bonds_within_the_group_Å": {"Si–Br": [2.21, 2.21], "Si–H": [1.47]}, "Bader_charges_e": {"the_kicked_Si": 1.83, "the_whole_group": -0.07, "mean_of_the_atoms_that_hold_it": {"Si": 0.56}}, "the_slab's_gap_on_these_k_points_eV": 1.8}, "frozen_removal_energy": {"about": "The energy to take the kicked atoms far away with every atom frozen, theirs and the slab's, as single points on the r²SCAN structure. The slab and the free atoms are each neutral, and each the lowest that a few starting spins led to. The other methods start from r²SCAN's electronic states, and only rVV10 has long-range dispersion. Nothing relaxes, so it's more than a desorption energy.", "eV": {"r²SCAN": 2.68, "r²SCAN+rVV10": 3.07, "PBEsol": 2.8, "RPBE": 1.93, "HSE06": 2.56}, "the_methods": "agree that it costs energy", "spread_eV": 1.15, "spread_%_of_r²SCAN's": 42.7, "moments_in_r²SCAN_μB": {"free SiHBr₂": 1, "the slab that is left": 1.0}}, "trials_in_r²SCAN": [{"kick_eV": 3.272, "outcome": "the Si turned back", "after_fs": 386, "steps_calculated": 176, "highest_rise_of_the_group's_centre_Å": 2.07, "gained_by_changes_of_spin_state_eV": 0.02, "drift_of_the_total_energy_%_of_the_kick": -1.9}, {"kick_eV": 3.452, "outcome": "SiHBr₂ comes clear, but would fall back", "after_fs": 344, "steps_calculated": 171, "highest_rise_of_the_group's_centre_Å": 2.32, "kinetic_energy_along_the_normal_eV": 0.01, "binding_that_remains_eV": 0.08, "spare_eV": 0.0, "gained_by_changes_of_spin_state_eV": 0.03, "drift_of_the_total_energy_%_of_the_kick": -1.8}, {"kick_eV": 3.642, "outcome": "SiHBr₂ leaves", "after_fs": 348, "steps_calculated": 167, "highest_rise_of_the_group's_centre_Å": 2.62, "kinetic_energy_along_the_normal_eV": 0.05, "binding_that_remains_eV": 0.06, "spare_eV": 0.05, "gained_by_changes_of_spin_state_eV": 0.03, "drift_of_the_total_energy_%_of_the_kick": -1.8}, {"kick_eV": 3.845, "outcome": "SiHBr₂ leaves", "after_fs": 285, "steps_calculated": 134, "highest_rise_of_the_group's_centre_Å": 2.68, "kinetic_energy_along_the_normal_eV": 0.14, "binding_that_remains_eV": 0.06, "spare_eV": 0.14, "gained_by_changes_of_spin_state_eV": 0.03, "drift_of_the_total_energy_%_of_the_kick": -1.7}, {"kick_eV": 4.056, "outcome": "SiHBr₂ leaves", "after_fs": 260, "steps_calculated": 123, "highest_rise_of_the_group's_centre_Å": 2.76, "kinetic_energy_along_the_normal_eV": 0.24, "binding_that_remains_eV": 0.05, "spare_eV": 0.25, "gained_by_changes_of_spin_state_eV": 0.02, "drift_of_the_total_energy_%_of_the_kick": -1.7}], "the_slowest_flight_that_left": {"about": "In r²SCAN, after the kick of 3.642 eV. The rise, the kinetic energy and the pull are along the normal, for the centre of mass of the kicked atoms with any ligands that hung on them, less any that have broken away. Their moment is that within the PAW spheres, which hold only part of it.", "columns": ["fs", "rise_Å", "kinetic_energy_eV", "the_cell's_potential_energy_eV", "pull_back_eV_per_Å", "moment_μB"], "rows": [[27.19, 0.51, 3.13, 0.37, 1.59, 0.0], [57.99, 1.02, 2.27, 1.08, 1.74, 0.0], [95.39, 1.52, 1.32, 2.01, 1.96, 0.0], [148.19, 2.0, 0.42, 2.99, 1.72, 0.0], [297.79, 2.5, 0.06, 3.04, 0.04, 0.49]], "hardest_pull_eV_per_Å": 1.98, "at_a_rise_of_Å": 1.5, "as_SiHBr₂_comes_clear": {"angle_from_the_normal_deg": 37, "kinetic_energy_of_its_sideways_motion_eV": 0.03, "kinetic_energy_of_its_rotation_and_vibration_eV": 0.06, "kinetic_energy_of_the_slab_eV": 0.64, "largest_move_of_an_atom_of_the_slab_Å": 0.58}}, "tests_of_the_method": {"The frozen removal energy in r²SCAN on a Γ-centred 3×3 mesh": {"eV": 2.68, "difference_eV": 0.0, "difference_%": 0.0}, "The frozen removal energy in r²SCAN with harder or semicore PAW files at 600 eV": {"eV": 2.68, "difference_eV": 0.0, "difference_%": 0.0}}, "structure": {"about": "In Å, with atoms counted from 0.", "cell": [[10.872, 0.0, 0.0], [0.0, 10.872, 0.0], [0.0, 0.0, 26.2]], "symbols": ["Si", "Si", "Si", "Si", "Si", "Si", "Si", "Si", "Si", "Si", "Si", "Si", "Si", "Si", "Si", "Si", "H", "H", "H", "H", "H", "H", "H", "H", "H", "H", "H", "H", "H", "H", "H", "H", "Si", "Si", "Si", "Si", "Si", "Si", "Si", "Si", "Si", "Si", "Si", "Si", "Si", "Si", "Si", "Si", "Si", "Si", "Si", "Si", "Br", "H", "Br", "Br", "H", "H", "H", "Br", "Si", "Si", "Si", "Si", "Si", "Si", "Si", "Si", "Si", "Si", "Si", "Si", "Si", "Si", "Si", "Si", "Si", "Si", "Si", "Si", "H", "Br", "Br", "H", "H", "H", "Br", "Br"], "positions": [[5.436, 5.436, 2.928], [8.154, 8.154, 2.928], [5.436, 0.0, 2.928], [8.154, 2.718, 2.928], [0.0, 5.436, 2.928], [2.718, 8.154, 2.928], [0.0, 0.0, 2.928], [2.718, 2.718, 2.928], [9.513, 6.795, 4.287], [1.359, 9.513, 4.287], [9.513, 1.359, 4.287], [1.359, 4.077, 4.287], [4.077, 6.795, 4.287], [6.795, 9.513, 4.287], [4.077, 1.359, 4.287], [6.795, 4.077, 4.287], [4.622, 4.638, 2.007], [6.25, 6.233, 2.007], [7.356, 7.339, 2.007], [8.951, 8.968, 2.007], [4.644, 10.056, 2.0], [6.227, 0.815, 2.0], [7.338, 1.927, 2.0], [8.969, 3.509, 2.0], [0.791, 6.251, 2.0], [10.08, 4.62, 2.0], [3.533, 8.945, 2.0], [1.903, 7.362, 2.0], [0.814, 0.798, 2.007], [10.057, 10.074, 2.007], [1.92, 1.904, 2.007], [3.515, 3.532, 2.007], [8.179, 5.412, 5.645], [0.01, 8.143, 5.653], [8.146, 0.008, 5.637], [10.846, 2.744, 5.641], [1.375, 6.789, 7.042], [4.08, 9.509, 7.091], [1.355, 1.359, 6.909], [4.066, 4.085, 6.969], [0.037, 5.445, 8.453], [2.715, 8.122, 8.467], [0.02, 0.028, 8.267], [2.68, 2.699, 8.266], [4.142, 6.715, 9.753], [6.871, 9.459, 9.753], [4.071, 1.463, 9.667], [6.681, 4.074, 9.687], [3.218, 4.935, 10.99], [5.535, 8.06, 11.11], [1.208, 1.572, 12.919], [4.93, 3.203, 10.933], [2.107, 3.134, 14.208], [3.226, 0.7, 10.601], [0.269, 7.81, 12.864], [9.613, 3.922, 12.351], [2.279, 0.611, 12.6], [1.979, -0.507, 10.639], [2.788, 5.366, 12.335], [-0.299, 0.501, 14.134], [13.614, -0.024, 5.645], [5.446, 2.708, 5.654], [13.582, -5.427, 5.637], [16.281, -2.692, 5.641], [6.811, 1.352, 7.042], [9.515, 4.073, 7.091], [6.79, -4.077, 6.909], [9.502, -1.351, 6.97], [5.474, 0.009, 8.453], [8.151, 2.686, 8.467], [5.456, -5.408, 8.267], [8.115, -2.736, 8.265], [9.578, 1.278, 9.754], [12.306, 4.024, 9.752], [9.505, -3.973, 9.667], [12.117, -1.361, 9.687], [8.655, -0.501, 10.992], [10.97, 2.625, 11.109], [6.639, -3.87, 12.921], [10.366, -2.234, 10.932], [8.661, -4.734, 10.603], [5.123, 5.949, 14.141], [15.052, -1.51, 12.351], [7.7, -4.841, 12.601], [7.416, -5.943, 10.637], [8.224, -0.069, 12.336], [7.551, -2.312, 14.204], [5.699, 2.382, 12.869]], "held_atoms": [0, 1, 2, 3, 4, 5, 6, 7, 8, 9, 10, 11, 12, 13, 14, 15, 16, 17, 18, 19, 20, 21, 22, 23, 24, 25, 26, 27, 28, 29, 30, 31], "kicked_atoms": [50, 52, 56, 59], "direction_of_the_kick": [0, 0, 1], "moves_of_over_0.2_Å_by_the_end_of_the_trial_at_3.642_eV": {"Si 50": [-0.4, 0.31, 2.8], "Br 52": [-0.26, 0.44, 2.52], "Br 54": [-0.04, 0.34, 0.12], "Br 55": [0.43, -0.38, 0.08], "H 56": [-0.4, 0.28, 2.82], "H 58": [-0.13, -0.16, 0.04], "Br 59": [-0.46, 0.24, 2.66], "Si 72": [-0.13, -0.02, -0.18], "Si 73": [0.02, 0.11, -0.17], "Si 77": [0.02, -0.04, -0.44], "Si 78": [-0.02, 0.0, 0.22], "Br 81": [-0.03, 0.03, 0.25], "H 83": [-0.02, 0.0, 0.24], "Br 86": [-0.06, 0.03, 0.21], "Br 87": [-0.23, 0.05, 0.09]}}, "run_times": ["r²SCAN relaxation in VASP (88 atoms): 302 s on 32 vCPUs (AMD EPYC).", "single point in VASP (r²SCAN), 10 runs (84 to 88 atoms): 89 to 1,071 s each on 32 vCPUs (AMD EPYC, Intel Xeon).", "single points of a free atom or molecule in VASP, in several spin states (r²SCAN), 6 runs (4 atoms): 49 to 103 s each on 16 vCPUs (AMD EPYC, Intel Xeon).", "a leg of a r²SCAN trajectory in VASP, 12 runs (88 atoms): 687 to 5,105 s each on 32 vCPUs (AMD EPYC).", "single points in VASP (r²SCAN, r²SCAN+rVV10, PBEsol, RPBE), 2 runs (84 to 88 atoms): 222 to 277 s each on 32 vCPUs (AMD EPYC).", "single points of a free atom or molecule in VASP, in several spin states (r²SCAN, r²SCAN+rVV10, PBEsol, RPBE) (4 atoms): 77 s on 16 vCPUs (AMD EPYC).", "r²SCAN single point in VASP, with Bader's charges by critic2 (88 atoms): 89 s on 32 vCPUs (AMD EPYC).", "single points in VASP (r²SCAN, HSE06), 2 runs (84 to 88 atoms): 629 to 1,512 s each on 32 vCPUs (AMD EPYC, Intel Xeon).", "single points of a free atom or molecule in VASP, in several spin states (r²SCAN, HSE06) (4 atoms): 102 s on 16 vCPUs (AMD EPYC)."]}